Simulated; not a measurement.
{"formula": "ErAuAl", "space_group": "Pnma", "property": "orbital make-up of the electronic states", "method": {"name": "r²SCAN, with Löwdin's projections of the states", "program": "our DFT code", "known_error": "In our tests on 61 crystals, our DFT code and VASP agreed within 0.05 eV on a centre and 1 point on a share nine times in ten, but another choice of orbitals often changes a share by 10 to 60% of itself, and typically moves a centre by 0.1 eV, or by 0.3 for an early metal's d and 0.7 for a metal's p."}, "notes": ["Our DFT code projects the states on free atoms' orbitals, made orthogonal by Löwdin's method, and our own script averages over energy, so counts and shares are approximate.", "A shell's centre is the mean energy of the middle 80% of its filled states, over all its element's atoms, and its marks are the means around their 10% and 90% points. Its count includes its share of the bonds, so a formally empty shell has one too.", "Energies are from the Fermi level, and states are counted down to −12 eV, or −17 for Er 5d and Al 3p. A shell may have gaps between its marks, so its centre is a mean and needn't be a level. Weight in a distant band can pull a mark far out, and the centre too.", "Densities of states are of both spins, and are converged to about 5%, except beside narrow peaks and in dips. Those at the Fermi level are averaged over about 0.1 eV, so beside a steep edge they take in its tail.", "The rest of the states lies in shells that aren't named, such as most elements' outer s, or in no orbital, as between the atoms. Most metals' empty p shells aren't projected on, so their neighbours' counts and shares take in part of that weight.", "The d shell of Er is wide enough to take in part of the neighbours' states, so its weight in the filled states and at the Fermi level can be too high.", "These states are calculated without spin–orbit coupling, which would split Au 5d.", "The remaining notes are on the crystal's structure and ground state.", "Er is calculated as trivalent, with its 4f electrons held in the core, so their moment and levels are left out. Its PAW file is pslibrary's, regenerated with an added f projector that was set by agreement with VASP.", "The ground state's values with spin–orbit coupling are our DFT code's without it, plus the changes that VASP finds in r²SCAN, since our DFT code can't add it with our PAW files that hold 4f electrons in the core."], "values": {"filled_shells": {"Er 5d": {"electrons_per_atom": 2.1, "centre_eV": -2.62, "lower_mark_eV": -6.5, "upper_mark_eV": -0.3}, "Au 5d": {"electrons_per_atom": 9.5, "centre_eV": -5.55, "lower_mark_eV": -6.3, "upper_mark_eV": -4.6}, "Al 3p": {"electrons_per_atom": 2.5, "centre_eV": -2.83, "lower_mark_eV": -6.5, "upper_mark_eV": -0.5}}, "states_at_the_fermi_level_per_eV_per_atom": 0.48, "mean_states_per_eV_per_atom_in_ranges_from_the_fermi_level": {"−1.5 to 0 eV": 0.55, "−0.3 to 0 eV": 0.47, "0 to 0.3 eV": 0.42, "0 to 1.5 eV": 0.5}, "shares_at_the_fermi_level_percent": {"Er 5d": 52, "Al 3p": 28, "Au 5d": 5, "the rest": 15}, "states_at_the_fermi_level_per_eV_per_atom_of_its_element": {"Er 5d": 0.75, "Au 5d": 0.08, "Al 3p": 0.4}}, "structure": {"cell": {"a": 7.1, "b": 4.417, "c": 7.72}, "sites": [["Er", "4c", 0.0083, 0.25, 0.1987], ["Au", "4c", 0.2848, 0.25, 0.9057], ["Al", "4c", 0.1743, 0.25, 0.5783]], "relaxed_in": "r²SCAN", "starting_structure": "a calculated one from the Materials Project"}, "ground_state": {"method": "r²SCAN", "program": "our DFT code", "energy_above_hull_meV_per_atom": 0, "magnetic_order_without_4f_moments": "none"}, "notes_on_the_results": {"notes": ["Within 1.5 eV of the Fermi level the density of states, per eV and atom and averaged over about 0.1 eV, is highest (0.93) at +1.00 eV. It stays above half of that from +0.78 to +1.38 eV. Within 1.5 eV of the Fermi level it is lowest (0.31) at +0.65 eV."]}, "run_times": {"this_property": ["Our DFT code, r²SCAN single point with density of states (12 atoms, 200 k-points, 1,350-point k-mesh for the density of states): 30 s on 16 vCPUs (AMD EPYC)."]}}